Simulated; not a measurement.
{"formula": "NiPt3B2", "space_group": "C2/m", "property": "surface energy and work function", "of": {"face": "(0 0 1)", "termination": "PtB, with Ni at 0.55 Å beneath it as cut"}, "method": {"name": "r²SCAN on a slab", "program": "dft", "known_error": "In our r²SCAN tests, work functions were 0.2 eV too low on average and up to 0.7 (37 faces of 16 crystals), and five elements' mean surface energies within 21% of measurement; compounds' are untested."}, "notes": ["The slab has no spin, so any moment that Ni would take up at the face is left out.", "The surface stress is rough: in our test on one face of a metal, it went from 0.8 to 1.9 N/m with the mesh and the thickness.", "The slab is bare and stoichiometric. A learned potential (PET-OMat) chose its cut and starting positions, from which r²SCAN relaxed it. A reconstruction may have been missed, and no other thickness was tried.", "The values leave out spin–orbit coupling."], "structure": {"cell": {"a": 12.099, "b": 3.434, "c": 7.454, "beta": 110.5}, "sites": [["Ni", "4i", 0.0648, 0, 0.1689], ["Pt", "4i", 0.1685, 0, 0.533], ["Pt", "4i", 0.304, 0, 0.9149], ["Pt", "4i", 0.4499, 0, 0.2958], ["B", "4i", 0.1132, 0, 0.9064], ["B", "4i", 0.3622, 0, 0.6649]], "relaxed_in": "r²SCAN", "starting_structure": "a calculated one from the Alexandria database", "slab": {"atoms": 24, "thickness_A": 14.0, "surface_cell": {"a": 3.43, "b": 6.29, "gamma": 105.8}}}, "values": {"surface_energy_J_per_m2": 1.92, "work_function_eV": 4.82, "tensile_surface_stress_averaged_over_directions_N_per_m": 1.7, "outer_atoms_move_out_from_slab_middle_A": {"B": -0.61, "Pt": 0.01}}, "ground_state": {"method": "r²SCAN", "program": "dft", "energy_above_hull_meV_per_atom": 11, "magnetic_order": "none"}, "notes_on_the_results": {"notes": ["The cut breaks 19.3 Pt–B (2.19 Å), 19.3 Pt–Pt (2.72 to 2.77 Å), 9.6 Ni–B (2.23 Å) and 4.8 Ni–Ni (2.46 Å) bonds per nm², for the two new faces together."]}, "run_times": {"this_property": ["The learned potential PET-OMat, first guess at the structure, which DFT may not use (12 atoms): 11 s on 4 vCPUs (AMD EPYC).", "The learned potential PET-OMat, screening and relaxations of candidate slabs, 3 runs (at most 112 atoms): from 72 s (1 face) to 4.7 min (16 faces) on 16 vCPUs (AMD EPYC), summing to 7.3 min.", "r²SCAN relaxation in a fixed cell, 3 runs (cell with vacuum): from 17 s (24 atoms, 66 k-points, 5 steps) to 81 s (72 atoms, 20 k-points, 5 steps) on 16 vCPUs, summing to 2.2 min.", "r²SCAN single point, 6 runs: from 21 s (24 atoms, 144 k-points, cell with vacuum) to 3.5 min (72 atoms, 40 k-points, cell with vacuum) on 16 vCPUs, summing to 6.2 min.", "Together these used 4.2 vCPU-hours.", "These runs were for 3 cuts of its faces together."]}}